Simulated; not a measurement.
{"formula": "Mg8Pd2Ag", "space_group": "Cm", "property": "orbital make-up of the electronic states", "method": {"name": "r²SCAN, with Löwdin's projections of the states", "program": "our DFT code", "known_error": "In our tests on 61 crystals, our DFT code and VASP agreed within 0.05 eV on a centre and 1 point on a share nine times in ten, but another choice of orbitals often changes a share by 10 to 60% of itself, and typically moves a centre by 0.1 eV, or by 0.3 for an early metal's d and 0.7 for a metal's p."}, "notes": ["Our DFT code projects the states on free atoms' orbitals, made orthogonal by Löwdin's method, and our own script averages over energy, so counts and shares are approximate.", "A shell's centre is the mean energy of the middle 80% of its filled states, over all its element's atoms, and its marks are the means around their 10% and 90% points. Its count includes its share of the bonds, so a formally empty shell has one too.", "Energies are from the Fermi level, and states are counted down to −12 eV. A shell may have gaps between its marks, so its centre is a mean and needn't be a level. Weight in a distant band can pull a mark far out, and the centre too.", "Densities of states are of both spins, and are converged to about 5%, except beside narrow peaks and in dips. Those at the Fermi level are averaged over about 0.1 eV, so beside a steep edge they take in its tail."], "caution": "Some of these results are doubtful; see the notes after them.", "values": {"filled_shells": {"Pd 4d": {"electrons_per_atom": 9.7, "centre_eV": -3.24, "lower_mark_eV": -3.9, "upper_mark_eV": -2.5}, "Ag 4d": {"electrons_per_atom": 9.9, "centre_eV": -5.57, "lower_mark_eV": -5.8, "upper_mark_eV": -5.1}}, "states_at_the_fermi_level_per_eV_per_atom": 0.33, "mean_states_per_eV_per_atom_in_ranges_from_the_fermi_level": {"−1.5 to 0 eV": 0.35, "−0.3 to 0 eV": 0.34, "0 to 0.3 eV": 0.34, "0 to 1.5 eV": 0.3}, "shares_at_the_fermi_level_percent": {"Pd 4d": 6, "Ag 4d": 1, "the rest": 94}, "states_at_the_fermi_level_per_eV_per_atom_of_its_element": {"Pd 4d": 0.1, "Ag 4d": 0.023}}, "structure": {"cell": {"a": 15.009, "b": 4.597, "c": 6.554, "beta": 111.62}, "sites": [["Mg", "2a", 0, 0, 0], ["Mg", "2a", 0.047, 0, 0.54], ["Mg", "2a", 0.2007, 0, 0.0229], ["Mg", "2a", 0.3551, 0, 0.8358], ["Mg", "2a", 0.4132, 0, 0.3426], ["Mg", "2a", 0.6272, 0, 0.2155], ["Mg", "2a", 0.6848, 0, 0.6948], ["Mg", "2a", 0.8386, 0, 0.525], ["Pd", "2a", 0.2083, 0, 0.4429], ["Pd", "2a", 0.5231, 0, 0.7761], ["Ag", "2a", 0.8345, 0, 0.0977]], "relaxed_in": "r²SCAN", "starting_structure": "a calculated one from the Alexandria database"}, "ground_state": {"method": "r²SCAN", "program": "our DFT code", "energy_above_hull_meV_per_atom": 34, "magnetic_order": "none"}, "notes_on_the_results": {"notes": ["Within 1.5 eV of the Fermi level the density of states, per eV and atom and averaged over about 0.1 eV, is highest (0.37) at −0.70 eV. Within 1.5 eV of the Fermi level it is lowest (0.28) at +0.65 eV.", "The rest of the states lies in shells that aren't named, such as most elements' outer s, or in no orbital, as between the atoms. At the Fermi level it is so large that the named shells are a poor description. Most metals' empty p shells aren't projected on, so their neighbours' counts and shares take in part of that weight."]}, "run_times": {"this_property": ["Our DFT code, r²SCAN single point with density of states (11 atoms, 384 k-points, 2,475-point k-mesh for the density of states): 1.7 min on 16 vCPUs (Intel Xeon)."]}}